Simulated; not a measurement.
{"formula": "ZnSn0.75Ge0.25As2", "space_group": "I-42d", "property": "random alloy", "of": {"alloy": "ZnSn1-xGexAs2", "x": 0.25}, "method": {"name": "r²SCAN+rVV10 on a special quasirandom cell of 96 atoms, at 0 K and without the entropy of mixing; the gap is HSE06's without spin–orbit coupling, self-consistent on one k-point, plus what a dense mesh adds in the end members, and with degenerate band edges averaged", "program": "The DFT code, and icet 4.0 for the arrangement", "known_error": "In our tests on 14 alloys of tetrahedral semiconductors, the gap (with spin–orbit coupling, where that was calculated) was on average 0.2 eV narrower than the measured one (mostly at low temperature); outside the nitrides the bowing was on average 0.1 eV off, and usually too small; and six alloys' interaction parameters lay on average 0.03 eV from those fitted to phase diagrams, usually above."}, "notes": ["The gap with spin–orbit coupling is HSE06's, less the 0.09 eV that the coupling takes from the end members' gaps in r²SCAN+rVV10, in proportion.", "The distances are means over each shared site's 4 nearest atoms.", "The formation energy is relative to hcp Zn, diamond Ge, grey Sn and grey As."], "structure": {"cell": {"a": 5.79, "c": 11.588}, "sites": [["Zn", "4a", 0, 0, 0], [{"Sn": 0.75, "Ge": 0.25}, "4b", 0, 0, 0.5], ["As", "8d", 0.2321, 0.25, 0.125]], "relaxed_in": "r²SCAN+rVV10", "starting_structure": "one between the relaxed ZnSnAs2 and ZnGeAs2, both begun in the structure of ZnSnAs2, which is a measured one from the Crystallography Open Database"}, "values": {"band_gap_eV": 0.81, "band_gap_with_spin_orbit_eV": 0.72, "gap_type": "direct", "valence_top_at": "Γ", "conduction_bottom_at": "Γ", "bowing_at_this_x_eV": 0.21, "end_members_gaps_in_this_structure_eV": {"ZnSnAs2": 0.76, "ZnGeAs2": 1.12}, "mixing_energy_meV_per_atom": 5.1, "interaction_parameter_eV_per_shared_site": 0.109, "formation_energy_eV_per_atom": -0.235, "density_g_per_cm3": 5.51, "volume_Å3_per_atom": 24.28, "volume_above_vegards_law_percent": 0.1, "mean_nearest_neighbour_distances_Å": {"Sn–As": 2.61, "Ge–As": 2.46}}, "ground_state": {"method": "r²SCAN+rVV10", "program": "dft", "energy_above_hull_meV_per_atom": 5}, "notes_on_the_results": {"notes": ["The structure is the supercell's average, in ZnSnAs2's symmetry, and the atoms lie up to 0.16 Å from its sites. A learned potential took the relaxation's first steps, and DFT finished it."]}, "run_times": {"this_property": ["r²SCAN+rVV10 single point, 6 runs (8 atoms): from 6 s (75 k-points) to 12 s (75 k-points, spin-polarised) on 4 vCPUs (AMD EPYC), summing to 54 s.", "r²SCAN+rVV10 relaxation (8 atoms, 5×5×5 k-mesh, 5 steps): 11 s on 4 vCPUs (AMD EPYC).", "r²SCAN+rVV10 single point with band energies, 2 runs (8 atoms, 147 k-points): 7 s (bands at 3 k-points) and 15 s (bands at 70 k-points) on 4 vCPUs (AMD EPYC).", "r²SCAN+rVV10+SOC single point with band energies, 2 runs (8 atoms, 75 k-points): 11 s (bands at 8 k-points) and 13 s (with a search for the band edges over many further k-points) on 16 vCPUs (AMD EPYC).", "The learned potential PET-MAD, first guess at the structure, which DFT may not use (8 atoms): 8 s on 4 vCPUs (AMD EPYC).", "r²SCAN+rVV10 single point, 5 runs (8 atoms): from 12 s (75 k-points, spin-polarised) to 14 s (96 k-points) on 4 vCPUs (AMD EPYC), summing to 64 s.", "r²SCAN+rVV10 relaxation (8 atoms, 5×5×5 k-mesh, 5 steps): 15 s on 4 vCPUs (AMD EPYC).", "r²SCAN+rVV10 relaxation (96 atoms, 2×2×2 k-mesh, 5 steps): 1.9 min on 16 vCPUs (AMD EPYC).", "r²SCAN+rVV10 single point with band energies, 4 runs (8 atoms): from 8 s (12 k-points, bands at 4 k-points) to 12 s (147 k-points, bands at 70 k-points) on 4 vCPUs (AMD EPYC), summing to 38 s.", "r²SCAN+rVV10 single point with band energies (96 atoms, 1 k-point, bands at 1 k-point): 23 s on 16 vCPUs (AMD EPYC).", "The learned potential PET-MAD, relaxations of the shaken end members, with the choice of their supercell (96 atoms): 27 s on 4 vCPUs (Intel Xeon).", "HSE06 single point with band energies, 4 runs (8 atoms, bands at 4 k-points): from 18 s (12 k-points) to 25 s (75 k-points) on 16 vCPUs (AMD EPYC), summing to 87 s.", "icet and the learned potential PET-MAD, search for a special quasirandom structure, and its relaxation to start DFT from (96 atoms): 70 s on 4 vCPUs (AMD EPYC).", "r²SCAN+rVV10+SOC single point with band energies, 2 runs (8 atoms, 12 k-points, bands at 4 k-points): 19 to 20 s each on 4 vCPUs (AMD EPYC).", "HSE06 single point with unfolded bands (96 atoms, 1 k-point, bands at 1 k-point): 18 min on 32 vCPUs (AMD EPYC).", "Together these used 11 vCPU-hours.", "Of these, the runs added for a random alloy's supercell (methods run: r²SCAN+rVV10, a learned potential, HSE06, r²SCAN+rVV10+SOC) used 11 vCPU-hours.", "A calculation may also rest on runs that weren't added for it.", "Its runs, timed or not, include those on its pure end members."]}}